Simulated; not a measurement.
{"film": "amorphous In–W oxide (In:W = 14:1)", "defect": "an oxygen vacancy", "series": "Oxygen vacancies in amorphous In–W oxide (In:W = 14:1), from site to site", "method": "Plane-wave PAW DFT in our DFT code, at the one k-point (¼, ¼, ¼) and at the film's own fixed lattice. r²SCAN found the structures, with the middle of a smooth cutoff at 330 eV in the searches and then at 540 eV. HSE06, DD-PBE0 and HISS are single points at those structures, at 510 eV. DD-PBE0 has 1/ε∞ = 0.24 of exact exchange, by the film's calculated ε∞, and HISS is a double range-separated hybrid. An even number of electrons was relaxed without spin, and then tested for a lower magnetic state in r²SCAN, but in the hybrids' single points only at saddles with a narrow gap, and where W has about a fifth or more of r²SCAN's highest filled level. \"HSE06, relaxed\" is no single point, but has each structure converged again in HSE06. At each charge DFT relaxed starting structures about the site, and for a full shell that stayed there a learned potential proposed more. The lowest form at the site was taken, which needn't be the lowest in the cell. Where hops were searched, it then settled, step by step, into any lower minimum that it reaches with its electrons kept, either over less than 0.2 eV or, if that minimum is no hop away, by a way no higher than its lowest hop. Values are for the settled form unless they say otherwise. No search was made for single electrons on one or two W ions, which r²SCAN may not hold. A vacancy lies at that O site of the perfect film which is left over when all O are matched to those by the least movement, so it can move while trapped electrons stay on some of the same metals. An ionised one often settles at another site, and its main level then includes that move. Annealing, which wasn't done, would let an ionised one find lower sites and the glass close up further about it, and so raise its levels. Where no other start held two electrons, some moved metals or an O by 1 to 3 Å to make room for them, and how fast such a form arises is unknown. A formation energy has the Fermi level at the conduction edge, counts O from ½O₂ and H from ½H₂ at rest, and has Kumagai and Oba's correction for a charge's images. A level (q/q′) is the Fermi level at which those charges tie. Levels are counted from the same method's conduction edge in the perfect cell, with its atoms at rest, so a negative one is in the gap and a positive one in the band. That edge is at Γ, from a 2×2×2 mesh. Electrons that spread over more than a quarter of the atoms are the band's, and give no value. Atoms' shares and charges, lengths and harmonic wavenumbers are r²SCAN's. A free energy adds the ideal gas and three modes for each atom that comes or goes, and no other change in the film's vibrations or edges. To see whether the glass itself had relaxed, each full shell's form was undone, with any missing O put back in the best of up to 25 holes. A form one hop away wasn't, and may include such a gain. It's the end of one of the lowest few hops, and others may end lower. A metal counts as bonded to O and to H within 2.65 and 2.45 Å for In and 2.55 and 2.25 Å for W. A bond to O is broken or made if it passes that by 0.15 Å on both sides. Coordinates are in Å from the O, the vacant site, the H or the middle of two H.", "film's_making": "The film is modelled by 6 cubic and periodic cells of 156 atoms, with no surface and no hydrogen of their own. They're fully oxidised (In at +3, W at +6), so no cation dopes them, and they have no carriers. A learned potential cooled each from a melt, at 30 K/ps from 1,900 to 700 K, at no pressure. Its cations began mixed at random, and cells so small can't show whether they would separate. 1 more of this film's cells was dropped for beginning to crystallise. r²SCAN relaxed the cells to zero pressure, though a cube keeps a shear stress, mostly of 1 to 2 GPa, and aged them: it put a vacancy (neutral, and +2) or a proton at each O, or a hydride beside each metal atom, relaxed, undid that and relaxed again, and kept forms that were over 0.04 eV lower with no O–O or metal–metal bond. A wider search can still find lower ones. A sputtered or ALD film isn't made so, and its structure may differ.", "known_errors": "A random sample of defects was repeated, across some tens of amorphous oxides of In or Sn with various other cations. At the same structures, 34 r²SCAN levels differed in VASP by 0.03 eV, and 70 formation energies by 0.05 (root mean squares; 2 and 4% of the gap). From each method's conduction edge, 136 levels lay on average 0.53 eV higher in r²SCAN than in the RPA with G₀W₀'s edge, and 0.38 higher in HSE06 (20 and 14% of G₀W₀'s gap). DD-PBE0's and HISS's differed from the RPA's by 2 and 4% of it (root mean squares), though their gaps are 19 and 23% wider. None of those was a one-electron level, or that of a hydroxyl's own search. The following tests are of the same methods in amorphous In–Ga–Zn oxides, and not in this film. At 34 sites r²SCAN's search was repeated with twice the effort and another seed. Of their 60 forms, 49 kept their energy within 0.05 eV. Seven came out lower, by up to 0.4 eV (about 30% of r²SCAN's gap), and four higher, by up to 0.75. Forms in five compositions were relaxed again in cells eight times as large, in r²SCAN at the lower cutoff and with no new search. Some bare vacancies then gave their electrons to the band, and fell by 0.4 to 1.5 eV (30% of r²SCAN's gap or more), so the small cell can hold forms that a film wouldn't. They were all three neutral ones whose filled level lay within 0.3 eV of the conduction edge, three of 13 from there to 0.7, and seven of nine at +1 within 0.6, but none of 13 deeper forms. With electrons kept at the defect, 39 levels moved by 0.05 eV (root mean square; 4% of that gap), and 81 formation energies by 0.06, but 20 others, in which more than five atoms move over 0.5 Å, by 0.18 (15%). Where the ionised vacancy barely stays at its site, how far it settles depends on the search. ", "lab_check": "Nothing that this method gives for defects in this film has been checked against measurements. Against six measured amorphous oxides with Sn or Mg, HSE06's gaps were on average 31% too narrow, and HISS's and DD-PBE0's 12 and 15% off (root mean squares). What follows is of the same method in oxides of In, Ga and Zn alone. We found no measured thermodynamic level or formation energy of this defect in an amorphous film, so those and their trends with composition are unchecked. In crystalline ZnO, each method makes the vacancy deep, with no stable +1 charge, as is observed. Its filled level's depth there was 32% (1.0 eV) less than its absorption peak's energy in HSE06, which misses our bar of 0.8 eV, and 9 to 11% less in DD-PBE0 and HISS. With no bar set, 53 neutral vacancies' filled levels in amorphous InGaZnO₄ were compared with the mean optical depths of states in two sorts of transistor, which were put down to vacancies only by comparison with DFT. On average HSE06's were 17 and 31% too shallow, DD-PBE0's 36 and 13% too deep, and HISS's within 15%. HSE06's gap of amorphous InGaZnO₄ is 21% under measured ones, and DD-PBE0's and HISS's are 8 to 9% over.", "cell": {"atoms": "In56 W4 O96", "side_Å": 12.61, "film's_density_g/cm³": 7.04}, "site": "cell 5, site 113 (In3W), an O that was chosen at random, apart from its cell's others", "that_O_in_the_perfect_film": {"its_metals_(and_how_many_O_each_has)": "W at 2.15 Å (6 O), In at 2.24 Å (6 O), In at 2.35 Å (6 O), In at 2.40 Å (5 O)", "Bader_charge_e": -1.3, "electron's_potential_energy_over_the_mean_at_O_eV": -0.07, "atoms_within_3.5_Å_xyz": "O 0.00 0.00 0.00; W 0.38 1.67 1.30; In -2.14 -0.62 0.20; In 0.91 -1.70 1.33; In 1.80 -0.60 -1.47; O 2.07 1.60 0.41; O -1.17 1.00 2.22; O -1.21 -1.68 1.78; In -0.92 1.04 -2.41; O 1.44 0.15 2.39; O 1.13 1.18 -2.29; O -0.27 2.99 0.27; O -2.44 -0.20 -1.86; O 1.22 -2.58 -1.15; O 2.92 -1.04 0.25; O -3.12 1.47 0.40"}, "cell's_gap_eV": {"r²SCAN": 1.16, "HSE06": 2.1, "DD-PBE0": 2.7, "HISS": 3.05, "HSE06, relaxed": 2.18}, "calculated_static_permittivity_in_the_correction": 18.3, "charges": [{"charge": "+2", "starting_structures": "28, of which 14 went to another place or bonding", "has_settled_at_another_O_site": {"its_metals_(and_how_many_O_each_has)": "In at 2.01 Å (6 O), In at 2.13 Å (6 O), In at 2.18 Å (6 O)", "Bader_charge_e": -1.24, "electron's_potential_energy_over_the_mean_at_O_eV": 0.5}, "from_the_chosen_site_Å": 5.6, "film's_change": {"furthest_move": "O by 2.79 Å", "move_over_0.5_Å": "7 O and 2 In", "bonds_broken": "9 In–O", "bonds_made": "7 In–O and 1 W–O"}, "atoms_within_3.5_Å_xyz": "O 1.00 -0.40 -1.56; In -1.17 0.77 1.37; O -0.87 1.97 -0.25; In 0.77 1.67 -1.47; In 0.92 -1.63 1.55; O 0.81 0.43 2.26; O -1.20 -1.36 1.76; O -1.30 -2.38 -1.17; O 2.60 1.56 -0.13; In 3.00 -0.42 -1.02; O 2.79 -1.50 0.74; In -2.77 -1.74 0.25; In 0.25 -2.05 -2.69", "formation_energy_eV": {"r²SCAN": 1.3, "HSE06": 1.2, "DD-PBE0": 1.76, "HISS": 2.12, "HSE06, relaxed": 1.16}, "of_which_the_images'_correction_in_r²SCAN_eV": 0.19, "formation_energy_at_the_chosen_site,_before_it_settles_eV": {"r²SCAN": 2.78, "HSE06": 2.69, "DD-PBE0": 3.25, "HISS": 3.7}}, {"charge": "+1", "starting_structures": "1, of which 1 gave electrons to the conduction band", "no_form": "r²SCAN found none here, and the hybrids weren't tried."}, {"charge": "0", "starting_structures": "57, of which 53 gave electrons to the conduction band and 4 went to another place or bonding", "no_form": "r²SCAN found none here, and the hybrids weren't tried."}], "level_(+2/0)_from_the_conduction_edge_eV": "None was found: in r²SCAN no starting structure held further electrons at the defect while that stayed at its site, so there it's a shallow donor.", "notes": ["At charge +2, a plain relaxation, as the O left it, took the vacancy to another site, and lower than its form at the chosen site settled, so it settled from there instead."], "note_on_the_runs": "A run of rough relaxations has up to four, with the time of all and the steps of the longest.", "run_times": ["rough r²SCAN relaxations of a search, in our DFT code, 35 runs (155 to 156 atoms): 61 to 3,455 s each on 4 vCPUs (AMD EPYC, Intel Xeon).", "relaxations with a learned potential, and not DFT (155 atoms): 10 s on one shared H100.", "r²SCAN relaxation and single point, in our DFT code, 3 runs (155 to 156 atoms): 213 to 463 s each on 8 vCPUs (AMD EPYC, Intel Xeon).", "single points in HSE06, DD-PBE0, HISS, with the search for lower states, in our DFT code, 3 runs (155 to 156 atoms): 44 to 78 s each on one H100.", "HSE06 relaxation and single point, in our DFT code, 3 runs (155 to 156 atoms): 23 to 40 s each on one H100.", "the molecule O₂ in each method, in our DFT code (2 atoms): 331 s on 8 vCPUs (AMD EPYC 9755).", "r²SCAN force constants by finite differences, in our DFT code (156 atoms): 371 s on 8 vCPUs (Intel Xeon).", "single points in r²SCAN, HSE06, DD-PBE0, HISS, with the search for lower states, in our DFT code (156 atoms): 158 s on one H100.", "single points in HSE06, with the search for lower states, in our DFT code (156 atoms): 36 s on one H100."]}